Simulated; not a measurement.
{"defect": "a dangling bond on Si, backed by two N and one O", "passivant": "Br", "place": "1.9 Å into the amorphous Si₄O₅N₂ from interface 1, Si(001) under Si₄O₅N₂", "stack": "Si₄O₅N₂ on Si(001)", "series": ["one dangling bond's passivants (at H150, a dangling bond on Si, backed by two N and one O) in a stack of Si₄O₅N₂ on Si(001), by the passivant", "Br on the dangling bonds in a stack of Si₄O₅N₂ on Si(001)"], "model": "The clean cell has 236 atoms and is 11.5 × 11.5 Å in the plane. It repeats 18 Å of Si and 11 Å of amorphous Si₄O₅N₂, with no vacuum. In the plane the Si has r²SCAN's lattice constant (a = 5.444 Å). The film is one small, fully bonded network of about 2.4 g/cm³, which stands in for the glass. The channel's atoms with one, two and three bonds to O or N number 4, 4 and 1 at interface 1, and 4, 5 and 3 at interface 2. The cell is one of 48 networks that were annealed by switching bonds under a model of springs, with six H atoms on chosen sorts of site. The learned potential PET-MAD relaxed the lowest, and r²SCAN chose among eight for a low energy, a clean gap, a small field in the channel and a usual density. The cell was aged until 47 anneals and pushes with PET-MAD proposed nothing that r²SCAN put 0.01 eV lower. r²SCAN then relaxed its atoms and its period. A real interface has many local structures, and this is only one.", "method": "Plane-wave PAW DFT in our DFT code, with waves that fade out about a cutoff of 510 eV and end at 561, the one k-point (¼, ¼, ¼) and 0.01 eV of Gaussian smearing. The meta-GGA r²SCAN and the screened hybrid HSE06 each relaxed all the atoms, at a fixed lattice. The learned potential PET-MAD, which knows no charge, relaxed 12 starts of the bare defect and 40 with the passivant, and proposed their forms. Rough neutral single points, and then the relaxed states' orbitals, suggested which charges could be stable with the Fermi level between about -1.6 and 2.7 eV on HSE06's scale below. No charge past ±4 was tried, nor past ±2 in a cell that differs from the clean one only by an O atom or an added H. r²SCAN relaxed the likeliest forms, and any that were built by rule, with the charge +1, 0 or −1 when bare and 0 with the passivant. In each charge that the passivated one held, it also relaxed any new form among the lowest two that another learned potential found from those forms and 32 or more distortions. For the passivated defect that search had two rounds, whose starts and forms are counted together, repeats included. The second had more and other distortions, and handed up to twice as many forms to r²SCAN. HSE06 relaxed the lowest of them, and further starts. Each charge's lowest state was then solved again with a free spin and a search for lower electronic states. A charge counts only if it stays at the defect, and its periodic images are removed by this study's own solution of Komsa and Pasquarello's model for layered dielectrics. The single points are only of the charges that HSE06 holds. So small a cell can't show a shallow level. A layer's band edges are calculated apart, in the same functional on a k-mesh, and lined up by the potential at its inner atoms. They are the bulk material's, and lack a thin layer's confinement, though a monolayer's are those of the lone sheet. A crystal's have r²SCAN's shift from spin–orbit coupling, which nothing else has, and a glass's lie in the tails of its bands. No energy has vibrations or temperature.", "known_errors": "Against 10 measured activation energies of H₂'s reaction with dangling bonds and of the H's loss, with zero-point terms, HSE06 was 0.35 eV off on average (16% of their size). That missed our marks, but beat predicting no change between like cases. The others' mean misses were: HISS 0.36 eV (17%), r²SCAN 0.39 eV (18%). At the Si and Ge of a channel, its barriers counted from H₂ in the gas were on average 0.33 eV too low (21%), and its energies to free an H atom 0.48 eV too high (18%). Some of the measured barriers count from H₂ dissolved in the oxide, which could move that first error by 0.1 eV (6%) either way. Those are all in Si, SiGe, SiC or SiO₂, and no other material's, passivant's or step's energy was checked. r²SCAN's anharmonic X–H stretches were on average 2.6% from 12 measured ones, some of them on free surfaces. That failed our check, as it did no better between like cases than predicting no change. Against 10 measured levels of dangling bonds at Si and SiC under SiO₂, HSE06 was 0.58 eV off on average (28% of the gap). That failed our check, as it did no better between like cases than predicting no change. On Si its +1/0 levels were on average 0.31 eV too low (28%), and its 0/−1 levels 0.13 eV too high (12%). On SiC those of a C adatom over a second-layer C, which may not be the measured centre, were 2.01 eV too high (62%). Against 46 measured levels of main-group defects in bulk crystals, placed in the middle of such stacks' channels, HSE06 gave a value for 43, and was 0.13 eV off on average (7% of the gap). That missed our marks, but beat predicting no change between like cases. Against 24 measured levels of transition metals placed likewise, HSE06 was 0.18 eV off on average (13% of the gap). That passed our check. Against 9 measured levels in insulators, which are less surely assigned, HSE06 gave a value for 7, and was 0.54 eV off on average (8% of the insulator's calculated gap), mostly too low. That missed our marks, but beat predicting no change between like cases. Against 36 measured valence offsets at insulators, HSE06 was 0.73 eV off on average (36% of their size), mostly too low. That missed our marks, but beat predicting no change between like cases. HSE06's isotropic hyperfine couplings were a median of 22% from 9 measured ones. That missed our marks, but beat predicting no change between like cases. A 4×4 k-mesh moved r²SCAN's formation energies of seven defects by up to 0.03 eV (about 1%) in a stack on Si that is 12 Å wide, and a Si vacancy's by 0.18 eV (about 5%) in one of 11 Å. The search for forms had one round unless the method says two, and it can miss a lower one, above all in a glass. After one round, a harder search put some charge over 0.1 eV lower in r²SCAN in 18 of 70 random defects, by 0.55 eV on average (19% of those formation energies) and up to 1.3. After two, a third round did so in 8 of 50 others, by 0.47 eV on average (23% of those formation energies) and up to 1.0. A state with fewer than two unpaired electrons had our DFT code's light search for lower electronic states, and its standard one lowered none of 180 such states. In 139 defects, VASP's r²SCAN levels on the same structures differed by 0.02 eV on average (0.8% of the first layer's HSE06 gap). In 73 cases drawn at random, a wider search from another seed found a passivated form over 0.1 eV lower in r²SCAN for 21, by up to 3.44 eV (74% of its binding energy). In 69 cases, VASP's r²SCAN binding energy on the same structures differed by 0.03 eV on average (0.5%).", "notes": ["The stack was built round an H atom at this site, so a larger passivant may have less room than one that was there as the insulator grew.", "In each charge the search preferred forms in which the passivant stays as a cap on that atom. One with other bonds can be lower.", "Bare: The defect may have further levels in its own layer's wider gap, since a charge whose orbital lies in the bands of Si can't be kept on it here.", "Bare: At a level outside the gap of Si, one of the two charges would in time give its carrier to those bands. It stays at the defect here, since this thin cell's gap is wider or its own atoms hold it.", "With the passivant: No other charge was run, as no form had an orbital at the defect that could take one in that range. This cell can't show a shallow level.", "With the passivant: The defect may have further levels in its own layer's wider gap, since a charge whose orbital lies in the bands of Si can't be kept on it here."], "conventions": "Edges, levels and orbitals count from each functional's own valence edge of Si, where that layer comes nearest to the bare defect. A built-in field makes that edge vary with depth, which moves any energy that changes the charge. A binding energy is what it takes to remove the passivant, and a reaction energy is negative where passivation gives energy off. An energy at an edge or at mid-gap has the Fermi level there in Si, and each defect in its lowest held charge. Atoms keep their numbers in the clean stack, added ones follow those, and z runs across the layers. Each near atom is at its periodic image nearest the defect, so a bond may cross the cell's edge. An IAO charge is an atom's charge in our DFT code's intrinsic atomic orbitals.", "band_edges_eV": {"HSE06": {"Si": {"valence": 0.0, "conduction": 1.13}, "amorphous Si₄O₅N₂": {"valence": -2.43, "conduction": 3.57}}, "HISS": {"Si": {"valence": 0.0, "conduction": 1.41}, "amorphous Si₄O₅N₂": {"valence": -2.76, "conduction": 4.1}}, "TASK": {"Si": {"valence": 0.0, "conduction": 1.0}, "amorphous Si₄O₅N₂": {"valence": -2.32, "conduction": 4.3}}, "r²SCAN": {"Si": {"valence": 0.0, "conduction": 0.76}, "amorphous Si₄O₅N₂": {"valence": -2.04, "conduction": 3.0}}, "G₀W₀ from HSE06, in the bulk crystal, on HSE06's scale, with no like correction to the defect's levels": {"known_error": "G₀W₀'s edges aren't shown to be better than the hybrids'. It has no vertex terms or vibrations, its gap of Si is 1.41 eV, or 26% over the 1.12 measured at room temperature, and a start from r²SCAN made seven crystals' gaps 6 to 15% narrower.", "Si": {"valence": -0.55, "conduction": 0.86}}}, "binding_energy_eV": {"against a free Br atom": {"with both in charge 0": {"HSE06": 3.56, "HISS": 3.61, "r²SCAN": 3.7}, "at the valence edge": {"HSE06": 2.43, "HISS": 2.32, "r²SCAN": 3.02}, "at mid-gap": {"HSE06": 2.99, "HISS": 3.02, "r²SCAN": 3.4}, "at the conduction edge": {"HSE06": 3.56, "HISS": 3.61, "r²SCAN": 3.7}}}, "reaction_energy_at_mid-gap_eV": {"exchanging atoms with Br₂ molecules": {"HSE06": -1.86, "HISS": -1.96, "r²SCAN": -2.25}, "from HBr, giving off 1/2 H₂": {"HSE06": -1.31, "HISS": -1.4, "r²SCAN": -1.71}}, "effect on the gap of Si": {"bare, it has the charge +1 across the gap, as a fixed charge or an ionised donor; with the passivant, it is neutral across the gap": ["HSE06"], "bare, it has a deep level in the gap; with the passivant, it is neutral across the gap": ["HISS", "r²SCAN"]}, "lowest_held_charges_as_the_Fermi_level_rises_through_that_gap": {"bare": {"HSE06": ["+1"], "HISS": ["+1", "0"], "TASK": ["+1", "0"], "r²SCAN": ["+1", "0"]}, "passivated": {"HSE06": ["0"], "HISS": ["0"], "r²SCAN": ["0"]}}, "charge_transition_levels_eV": {"bare": {"+1/0": {"HSE06": 1.13, "HISS": 1.29, "TASK": 0.68, "r²SCAN": 0.69}, "0/−1": {"HSE06": 1.59, "HISS": 1.98, "TASK": 1.59, "r²SCAN": 1.36}}, "passivated": "No deep level was found."}, "agreement_of_the_functionals": {"spread_of_the_binding_energy_at_mid-gap": "0.41 eV, or 14% of HSE06's binding energy", "all_give_the_reaction_with_the_elements_one_sign": true, "all_give_one_effect_on_the_gap": false}, "bare_at_mid-gap_in_HSE06": [{"charge": "+1", "net_spin_moment_mu_B": 0, "atoms": [{"atom": "Si149", "bonds_angstrom": {"O197": 1.597, "N126": 1.69, "N128": 1.751, "N131": 1.891}, "bond_angles_degrees": [86.8, 87.5, 114.0, 119.5, 120.1, 120.6], "iao_charge": 1.62, "iao_charge_in_the_clean_stack": 1.38}], "new_bonds_angstrom": {"N131–Si149": 1.89}, "largest_move_of_a_host_atom_angstrom": {"within 5 Å": 0.8, "beyond": 0.16}, "included_correction_for_periodic_images_eV": 0.1}], "passivated_in_HSE06": [{"charge": "0", "net_spin_moment_mu_B": 0, "atoms": [{"atom": "Br237", "bonds_angstrom": {"Si149": 2.209}, "iao_charge": -0.21}, {"atom": "Si149", "bonds_angstrom": {"O197": 1.609, "N126": 1.74, "N128": 1.763, "Br237": 2.209}, "bond_angles_degrees": [98.6, 104.6, 105.7, 106.1, 120.3, 122.6], "iao_charge": 1.43, "iao_charge_in_the_clean_stack": 1.38}], "new_bonds_angstrom": {"Si149–Br237": 2.21}, "largest_move_of_a_host_atom_angstrom": {"within 5 Å": 0.31, "beyond": 0.06}, "included_correction_for_periodic_images_eV": 0.0, "near_atoms_angstrom": {"Br237": [-0.87, -0.42, 0.53], "Si149": [0.87, 0.42, -0.53], "O197": [0.24, 0.49, -2.01], "N128": [2.22, -0.66, -0.19], "N126": [1.46, 2.03, -0.23], "O196": [1.8, 0.15, 2.24], "Si179": [2.73, -0.91, 1.43], "O205": [-0.22, -2.62, -2.01], "O215": [-0.91, 3.15, 0.52], "O190": [-0.63, 0.91, 3.14], "Si175": [0.69, 3.16, 0.79], "Si161": [0.95, 1.27, 3.04], "Si111": [-0.47, 0.23, -3.47], "O223": [-2.89, 2.13, -0.76], "O218": [1.02, 2.72, 2.33], "Si178": [3.43, -0.56, -1.37], "Si165": [3.04, 2.35, -0.87], "N131": [3.44, 1.07, -1.91], "N136": [3.02, -1.14, -2.9]}}], "run_times": ["r²SCAN relaxation in our DFT code, 6 runs (235 to 236 atoms): 57 to 162 s each on 16 vCPUs (AMD EPYC).", "search of the defect's forms with the learned potential PET-MAD, 3 runs (235 to 236 atoms): 199 to 239 s each on 16 vCPUs (AMD EPYC, Intel Xeon).", "r²SCAN single point with a search for lower states in our DFT code, 4 runs (235 to 236 atoms): 83 to 105 s each on 16 vCPUs (AMD EPYC).", "r²SCAN rough single points on the proposed forms in our DFT code, 3 runs (235 to 236 atoms): 60 to 96 s each on 16 vCPUs (AMD EPYC, Intel Xeon, Intel Xeon 6975P-C).", "HSE06 relaxation in our DFT code, 3 runs (235 to 236 atoms): 187 to 463 s each on 16 vCPUs (AMD EPYC).", "HSE06 single point with a search for lower states in our DFT code, 4 runs (235 to 236 atoms): 28 to 40 s each on one H200.", "HSE06 relaxation in our DFT code (235 atoms): 16 s on one H200.", "HISS single point with a search for lower states in our DFT code, 4 runs (235 to 236 atoms): 48 to 57 s each on one H200.", "TASK single point with a search for lower states in our DFT code, 4 runs (235 to 236 atoms): 86 to 137 s each on 16 vCPUs (AMD EPYC).", "r²SCAN relaxation in our DFT code, 2 runs (236 atoms): 14 to 15 s each on one H100.", "relaxations with a learned potential, and not DFT, 2 runs (236 atoms): 4 to 10 s each on one shared H100.", "r²SCAN single point with a search for lower states in our DFT code (236 atoms): 17 s on one H100.", "HSE06 relaxation in our DFT code (236 atoms): 17 s on one H100.", "HSE06 single point with a search for lower states in our DFT code (236 atoms): 30 s on one H100.", "HISS single point with a search for lower states in our DFT code (236 atoms): 52 s on one H100."]}